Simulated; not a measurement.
{"formula": "C6H9N3O5S", "space_group": "Cc", "property": "electric field gradients and quadrupole couplings", "method": {"name": "r²SCAN+rVV10", "program": "dft", "known_error": "In our tests on 74 crystals, 83 quadrupole couplings of various elements lay typically 10% from the measured ones, and within 25% four times in five, though small ones can be far off."}, "notes": ["The gradients are for atoms at rest. Vzz is the tensor's principal value of largest size. A coupling is the size of eQVzz/h, for the isotope's tabulated quadrupole moment Q (Stone, IAEA, INDC(NDS)-0833, 2021). A site's number counts its element's sites in the structure's order.", "Our tests had no ²H, and no ¹⁴N in a molecule. Where water or a CH₃, NH₃ or NH₄ group turns, a measured coupling is an average, and can be far smaller.", "The remaining notes are on the crystal's structure and ground state.", "In a crystal of molecules, the gap in r²SCAN+rVV10 was typically 35 to 45% narrower than by G₀W₀ in our tests."], "caution": "Some of these results are doubtful; see the notes after them.", "values": {"sites": {"C1": {"Vzz_1e21_V_per_m2": 3.07, "asymmetry": 0.19}, "C2": {"Vzz_1e21_V_per_m2": -2.18, "asymmetry": 0.15}, "C3": {"Vzz_1e21_V_per_m2": 2.74, "asymmetry": 0.15}, "C4": {"Vzz_1e21_V_per_m2": 3.14, "asymmetry": 0.21}, "C5": {"Vzz_1e21_V_per_m2": -3.22, "asymmetry": 0.24}, "C6": {"Vzz_1e21_V_per_m2": 2.95, "asymmetry": 0.22}, "H1": {"Vzz_1e21_V_per_m2": 2.83, "asymmetry": 0.07, "isotope": "2H", "quadrupole_coupling_size_MHz": 0.196, "highest_NQR_line_MHz": 0.15}, "H2": {"Vzz_1e21_V_per_m2": 2.81, "asymmetry": 0.04, "isotope": "2H", "quadrupole_coupling_size_MHz": 0.194, "highest_NQR_line_MHz": 0.148}, "H3": {"Vzz_1e21_V_per_m2": 2.81, "asymmetry": 0.04, "isotope": "2H", "quadrupole_coupling_size_MHz": 0.194, "highest_NQR_line_MHz": 0.148}, "H4": {"Vzz_1e21_V_per_m2": 2.02, "asymmetry": 0.02, "isotope": "2H", "quadrupole_coupling_size_MHz": 0.14, "highest_NQR_line_MHz": 0.106}, "H5": {"Vzz_1e21_V_per_m2": 2.77, "asymmetry": 0.08, "isotope": "2H", "quadrupole_coupling_size_MHz": 0.192, "highest_NQR_line_MHz": 0.148}, "H6": {"Vzz_1e21_V_per_m2": 2.88, "asymmetry": 0.06, "isotope": "2H", "quadrupole_coupling_size_MHz": 0.199, "highest_NQR_line_MHz": 0.152}, "H7": {"Vzz_1e21_V_per_m2": 3.07, "asymmetry": 0.16, "isotope": "2H", "quadrupole_coupling_size_MHz": 0.212, "highest_NQR_line_MHz": 0.168}, "H8": {"Vzz_1e21_V_per_m2": 2.83, "asymmetry": 0.07, "isotope": "2H", "quadrupole_coupling_size_MHz": 0.196, "highest_NQR_line_MHz": 0.15}, "H9": {"Vzz_1e21_V_per_m2": 3.36, "asymmetry": 0.15, "isotope": "2H", "quadrupole_coupling_size_MHz": 0.232, "highest_NQR_line_MHz": 0.183}, "O1": {"Vzz_1e21_V_per_m2": 12.1, "asymmetry": 0.16, "isotope": "17O", "quadrupole_coupling_size_MHz": 7.5, "highest_NQR_line_MHz": 2.24}, "O2": {"Vzz_1e21_V_per_m2": 21.9, "asymmetry": 0.56, "isotope": "17O", "quadrupole_coupling_size_MHz": 13.6, "highest_NQR_line_MHz": 3.86}, "O3": {"Vzz_1e21_V_per_m2": 21.3, "asymmetry": 0.84, "isotope": "17O", "quadrupole_coupling_size_MHz": 13.2, "highest_NQR_line_MHz": 3.58}, "O4": {"Vzz_1e21_V_per_m2": -20.8, "asymmetry": 0.99, "isotope": "17O", "quadrupole_coupling_size_MHz": 12.9, "highest_NQR_line_MHz": 3.4}, "O5": {"Vzz_1e21_V_per_m2": 12.3, "asymmetry": 0.23, "isotope": "17O", "quadrupole_coupling_size_MHz": 7.64, "highest_NQR_line_MHz": 2.27}, "N1": {"Vzz_1e21_V_per_m2": 2.92, "asymmetry": 0.4, "Vzz_axis": "towards a neighbouring C", "isotope": "14N", "quadrupole_coupling_size_MHz": 1.44, "highest_NQR_line_MHz": 1.23}, "N2": {"Vzz_1e21_V_per_m2": 0.59, "asymmetry": 0.24, "Vzz_axis": "towards a neighbouring O", "isotope": "14N", "quadrupole_coupling_size_MHz": 0.289, "highest_NQR_line_MHz": 0.234}, "N3": {"Vzz_1e21_V_per_m2": -8.71, "asymmetry": 0.46, "Vzz_axis": "at 74° to the line to its nearest atom, an H", "isotope": "14N", "quadrupole_coupling_size_MHz": 4.3, "highest_NQR_line_MHz": 3.73}, "S": {"Vzz_1e21_V_per_m2": 2.27, "asymmetry": 0.54, "isotope": "33S", "quadrupole_coupling_size_MHz": 3.81, "highest_NQR_line_MHz": 2.0}}}, "structure": {"cell": {"a": 14.135, "b": 8.091, "c": 8.401, "beta": 106.39}, "sites": [["C", "4a", 0, 0.004, 0], ["C", "4a", 0.0458, 0.1385, 0.5779], ["C", "4a", 0.0526, 0.1508, 0.021], ["C", "4a", 0.1428, 0.137, 0.6771], ["C", "4a", 0.15, 0.1508, 0.1178], ["C", "4a", 0.1959, 0.0094, 0.1966], ["H", "4a", 0.0176, 0.2634, 0.9631], ["H", "4a", 0.1765, 0.2494, 0.737], ["H", "4a", 0.1809, 0.392, 0.0521], ["H", "4a", 0.2068, 0.3574, 0.2566], ["H", "4a", 0.2719, 0.0139, 0.272], ["H", "4a", 0.2785, 0.2802, 0.146], ["H", "4a", 0.4017, 0.2124, 0.7819], ["H", "4a", 0.4246, 0.4991, 0.422], ["H", "4a", 0.5009, 0.0826, 0.8109], ["O", "4a", 0.0431, 0.4527, 0.6396], ["O", "4a", 0.2089, 0.4197, 0.4435], ["O", "4a", 0.313, 0.3943, 0.6883], ["O", "4a", 0.3261, 0.2364, 0.4869], ["O", "4a", 0.3878, 0.2095, 0.0923], ["N", "4a", 0.2063, 0.3031, 0.1419], ["N", "4a", 0.2841, 0.3484, 0.5404], ["N", "4a", 0.4464, 0.1267, 0.8568], ["S", "4a", 0.4781, 0.1751, 0.0502]], "relaxed_in": "r²SCAN+rVV10", "starting_structure": "a measured one from the Crystallography Open Database"}, "ground_state": {"method": "r²SCAN+rVV10", "program": "dft", "energy_above_hull_meV_per_atom": 354, "magnetic_order": "none"}, "notes_on_the_results": {"notes": ["By Löwdin's projections, N1's p orbital along the axis of Vzz holds 1.25 electrons, and the two across it 1.42 each on average; N2's p orbital along the axis of Vzz holds 0.98 electrons, and the two across it 1.07 each on average; N3's p orbital along the axis of Vzz holds 1.77 electrons, and the two across it 1.30 each on average. These counts move charge from anions to cations, so they compare only between sites with like neighbours, and to about 0.03 electron. In our tests such counts followed large changes of a gradient, but not always those of about 10%.", "Where the asymmetry is near 1, Vzz's sign and axis say little.", "The remaining notes are on the crystal's structure and ground state.", "Another structure of this formula, in space group P2_1/c, made of separate C₆H₉ON₃ and SO₄ groups, lies 155 meV per atom below the crystal."]}, "run_times": {"this_property": ["r²SCAN+rVV10 single point with electric field gradients (48 atoms, 98 k-points): 24 s on 16 vCPUs (AMD EPYC).", "r²SCAN+rVV10 single point (48 atoms, 98 k-points): 35 s on 16 vCPUs (AMD EPYC).", "Together these used 16 vCPU-minutes."]}}